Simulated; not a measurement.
{"formula": "V9Fe3Ga4", "space_group": "Pm", "property": "electric field gradients and quadrupole couplings", "method": {"name": "r²SCAN", "program": "dft", "known_error": "In our tests on 74 crystals, none a known magnet or with a U, 83 quadrupole couplings lay typically 10% from the measured ones, but small ones can be far off, and in four salts with nearly degenerate d orbitals Fe's Mössbauer splittings were mostly 1.6 to 3 times too large."}, "notes": ["The gradients are for atoms at rest. Vzz is the tensor's principal value of largest size. A coupling is the size of eQVzz/h, for the isotope's tabulated quadrupole moment Q (Stone, IAEA, INDC(NDS)-0833, 2021). A site's number counts its element's sites in the structure's order.", "The gradients are those of the magnetic state, whose order, uneven filling of the orbitals or slight distortion can give a site a gradient or an asymmetry that the structure's symmetry forbids. Where it makes a site's atoms differ, the largest is given. An NQR line leaves out the hyperfine field of that order, which would split it.", "The remaining notes are on the crystal's structure and ground state.", "r²SCAN puts the magnetic metals Cr, Fe and Co too low in energy beside many of their compounds, so one that has been made can seem unstable, most of all where that element is among its competing phases.", "r²SCAN can give a metal moments that are too large, or that the real one lacks, and can choose the wrong order."], "caution": "Some of these results are doubtful; see the notes after them.", "values": {"sites": {"V1": {"Vzz_1e21_V_per_m2": 2.9, "asymmetry": 0.25, "isotope": "51V", "quadrupole_coupling_size_MHz": 3.65, "highest_NQR_line_MHz": 0.776}, "V2": {"Vzz_1e21_V_per_m2": -1.42, "asymmetry": 0.26, "isotope": "51V", "quadrupole_coupling_size_MHz": 1.78, "highest_NQR_line_MHz": 0.38}, "V3": {"Vzz_1e21_V_per_m2": 2.43, "asymmetry": 0.51, "isotope": "51V", "quadrupole_coupling_size_MHz": 3.06, "highest_NQR_line_MHz": 0.637}, "V4": {"Vzz_1e21_V_per_m2": -1.49, "asymmetry": 0.76, "isotope": "51V", "quadrupole_coupling_size_MHz": 1.87, "highest_NQR_line_MHz": 0.376}, "V5": {"Vzz_1e21_V_per_m2": 1.45, "asymmetry": 0.57, "isotope": "51V", "quadrupole_coupling_size_MHz": 1.82, "highest_NQR_line_MHz": 0.377}, "V6": {"Vzz_1e21_V_per_m2": 3.24, "asymmetry": 0.11, "isotope": "51V", "quadrupole_coupling_size_MHz": 4.07, "highest_NQR_line_MHz": 0.871}, "V7": {"Vzz_1e21_V_per_m2": 3.32, "asymmetry": 0.48, "isotope": "51V", "quadrupole_coupling_size_MHz": 4.17, "highest_NQR_line_MHz": 0.873}, "Fe1": {"Vzz_1e21_V_per_m2": 1.35, "asymmetry": 0.97}, "Fe2": {"Vzz_1e21_V_per_m2": 2.63, "asymmetry": 0.09}, "Fe3": {"Vzz_1e21_V_per_m2": 1.66, "asymmetry": 0.48}, "Ga1": {"Vzz_1e21_V_per_m2": -2.11, "asymmetry": 0.73, "Vzz_axis": "at 28° to its shortest bond (to V)", "isotope": "69Ga", "quadrupole_coupling_size_MHz": 8.71, "highest_NQR_line_MHz": 4.73}, "Ga2": {"Vzz_1e21_V_per_m2": -2.36, "asymmetry": 0.2, "Vzz_axis": "at 83° to its shortest bond (to Fe)", "isotope": "69Ga", "quadrupole_coupling_size_MHz": 9.76, "highest_NQR_line_MHz": 4.91}, "Ga3": {"Vzz_1e21_V_per_m2": 2.57, "asymmetry": 0.77, "Vzz_axis": "along a", "isotope": "69Ga", "quadrupole_coupling_size_MHz": 10.6, "highest_NQR_line_MHz": 5.8}, "Ga4": {"Vzz_1e21_V_per_m2": -3.03, "asymmetry": 0.32, "Vzz_axis": "along b", "isotope": "69Ga", "quadrupole_coupling_size_MHz": 12.5, "highest_NQR_line_MHz": 6.37}}}, "structure": {"cell": {"a": 4.711, "b": 4.67, "c": 9.435, "beta": 90.25}, "sites": [["V", "1a", 0, 0, 0], ["V", "1a", 0.0105, 0, 0.4989], ["V", "1a", 0.5078, 0, 1.0017], ["V", "1b", 0.2522, 0.5, 0.3767], ["V", "1b", 0.2526, 0.5, 0.8764], ["V", "2c", 0.7526, 0.2486, 0.75], ["V", "2c", 0.7596, 0.2465, 0.2526], ["Fe", "1a", 0.5063, 0, 0.5002], ["Fe", "1b", 0.2546, 0.5, 0.1274], ["Fe", "1b", 0.2534, 0.5, 0.6254], ["Ga", "1a", 0.2556, 0, 0.7496], ["Ga", "1a", 0.2578, 0, 0.2504], ["Ga", "1b", 0.7516, 0.5, 0.5016], ["Ga", "1b", 0.7547, 0.5, 0.0018]], "relaxed_in": "r²SCAN", "starting_structure": "a calculated one from the Materials Project"}, "ground_state": {"method": "r²SCAN", "program": "dft", "energy_above_hull_meV_per_atom": 44, "magnetic_order": "ferrimagnetic", "kind_of_order_is_decided_in_this_method": false}, "notes_on_the_results": {"notes": ["By Löwdin's projections, Ga2's p orbital along the axis of Vzz holds 0.97 electrons, and the two across it 0.98 each on average; Ga3's p orbital along the axis of Vzz holds 0.97 electrons, and the two across it 0.99 each on average; Ga4's p orbital along the axis of Vzz holds 0.98 electrons, and the two across it 0.97 each on average. These counts move charge from anions to cations, so they compare only between sites with like neighbours, and to about 0.03 electron. In our tests an imbalance of under 0.2 electron followed the gradient poorly.", "At V1, V2, V3, V4, V5, V6, V7, Fe1, Fe2 and Fe3, a coarser mesh of k-points may change the gradient by up to a quarter, or by 0.04 × 10²¹ V/m² where it is small.", "Where the asymmetry is near 1, Vzz's sign and axis say little.", "The remaining notes are on the crystal's structure and ground state.", "The magnetic order is undecided, since the lowest states are too close to rank with confidence."]}, "run_times": {"this_property": ["r²SCAN single point with electric field gradients, 2 runs (16 atoms, spin-polarised): 3.9 min (448 k-points) and 6.2 min (900 k-points) on 16 vCPUs (AMD EPYC).", "r²SCAN single point (16 atoms, 432 k-points, spin-polarised): 3.4 min on 16 vCPUs (AMD EPYC).", "Together these used 3.6 vCPU-hours."]}}